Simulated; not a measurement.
{"formula": "Rb2CrF5", "space_group": "Pnma", "property": "effective masses", "method": {"name": "r²SCAN+U without spin–orbit coupling or phonons, as the bare bands' conductivity masses, averaged over each edge's carriers at 300 K", "program": "The DFT code and BoltzTraP2 26.3.1"}, "notes": ["A carrier's mass is the harmonic mean over directions.", "The distance to the next band is the least at one k-point, among the states within 0.1 eV of the edge.", "The moments are held in their order, which a real crystal may have lost at 300 K. Another order, even of nearly the same energy, can halve or double a heavy mass.", "Values are capped at 50 mₑ. A heavier mass is only rough, and the interpolation's noise can make it far too light.", "These masses can depend strongly on the U, and with the same U two codes differed by a quarter in one of our tests. Real carriers in such a crystal may hop as small polarons, which are left out.", "Coordinates of k are in the reciprocal axes of the conventional cell.", "The remaining notes are on the crystal's structure and ground state.", "In our tests on five chlorides and bromides, the gap in r²SCAN with a U was up to 1.5 eV too narrow. We have tested no fluoride, whose gap may be several eV too narrow.", "r²SCAN+U can choose the wrong magnetic order, or give one to a crystal that really has none."], "caution": "Some of these results are doubtful; see the notes after them.", "structure": {"cell": {"a": 7.483, "b": 5.75, "c": 11.996}, "sites": [["Rb", "4c", 0.0103, 0.25, 0.2243], ["Rb", "4c", 0.352, 0.25, 0.9162], ["Cr", "4c", 0.3424, 0.25, 0.5618], ["F", "4a", 0, 0, 0], ["F", "4c", 0.2126, 0.25, 0.4235], ["F", "4c", 0.4863, 0.25, 0.6905], ["F", "8d", 0.1955, 0.0137, 0.6181]], "relaxed_in": "r²SCAN+U (U = 1 eV on Cr)", "starting_structure": "a measured one from the Crystallography Open Database"}, "values": {"electron_mass_mₑ": "over 50", "electron_masses_by_direction_mₑ": {"along b": "over 50", "along a": "over 50", "along c": "over 50"}, "electron_density_of_states_mass_mₑ": 30, "effective_density_of_conduction_states_at_300_K_per_cm3": 4.1e+21, "conduction_bottom_at": "near k = (0, 0.22, 0)", "distance_to_the_next_conduction_band_of_its_spin_eV": 0.0, "hole_mass_mₑ": "over 50", "hole_masses_by_direction_mₑ": {"along b": "over 50", "along a": "over 50", "along c": "over 50"}, "hole_density_of_states_mass_mₑ": 40, "effective_density_of_valence_states_at_300_K_per_cm3": 6.3e+21, "valence_top_at": "zone-boundary point k = (0, 0, 0.5)", "distance_to_the_next_valence_band_of_its_spin_eV": 0.0}, "ground_state": {"method": "r²SCAN+U", "program": "dft", "energy_above_hull_meV_per_atom": 0, "magnetic_order": "antiferromagnetic"}, "notes_on_the_results": {"notes": ["Electrons, whose edge lies at a point near k = (0, 0.22, 0): 53 mₑ along b, 300 along a and 2400 along c, with a harmonic mean of 130. Their density-of-states mass, with all bands and valleys, is 29.7 mₑ. At the edge's own wavevector, the next band of its spin lies 0.01 eV higher. Among the states within 0.1 eV of the edge, that vertical distance falls to zero.", "Holes, whose edge lies at the zone-boundary point k = (0, 0, 0.5): 76 mₑ along b, 190 along a and 4400 along c, with a harmonic mean of 160. Their density-of-states mass, with all bands and valleys, is 39.7 mₑ. At the edge's own wavevector, the next band of its spin lies 0.02 eV lower. Among the states within 0.1 eV of the edge, that vertical distance falls to zero.", "HSE06 puts the conduction bottom near k = (0, 0.33, 0), so the electrons' masses may differ from these."], "on_the_method": {"known_error": "We have no test on magnets or on bands as narrow as its electrons' and holes', whose masses depend strongly on the functional and the U, and whose real carriers often hop as small polarons."}}, "run_times": {"this_property": ["r²SCAN+U single point with band energies, 5 runs (32 atoms, 80 k-points, spin-polarised): from 48 s (bands at 2 k-points) to 5.4 min (bands at 320 k-points) on 16 vCPUs (AMD EPYC), summing to 13 min.", "BoltzTraP2, band interpolation and Boltzmann transport (32 atoms, 20 bands, 28 irreducible k-points): 6 s on 4 vCPUs (AMD EPYC).", "Together these used 3.6 vCPU-hours."]}}